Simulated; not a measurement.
{"material": "amorphous SiO₂/largely crystalline HfO₂ with an oxide layer of 50% W and 50% Yb, at 10.9×10¹⁴ cations/cm²", "family": "thinner and thicker dipole layers between amorphous silica and largely crystalline hafnia", "design": {"dopant": "Yb", "codopant": "W", "share": 50, "cations": 12}, "added_cations_1e14_per_cm2": {"W": 5.44, "Yb": 5.44}, "method": "Learned potentials made this structure. NEP89 quenched the two films, and PET-MAD relaxed them, and then, with every mass set to 25 u, melted the middle of the stack at 5000 K, held it at 3200 K for 4.5 ps, cooled it to 1400 K in 9 ps and then to 100 K, and relaxed it. r²SCAN in VASP at 420 eV (PAW, Γ point, dipole correction) then relaxed it for up to 12 steps, towards 0.12 eV/Å. Atoms tagged 0 stayed where the potentials put them, and those tagged 2 moved as one body. A threshold shift is the vacuum step of a blank, which is the same stack with a layer of HfO₂, less this stack's. The learned potential is poor for open 4f shells, so it melted Lu in place of Yb, and only the DFT relaxation tells the two apart. There Yb is trivalent, with its 4f electrons held in the core, so their levels are left out of the gap. Our DFT code has no PAW file of Eu, Gd or Yb with 4f in the core, so VASP calculated these cells. The undoped ones are our DFT code's. The blank's layer has as many cations as this one. What HSE06 adds to the blank is taken from a blank with eight. No cell was tested for whether bonds still join the silica to the hafnia.", "check_against_measurements": "At this dose the method failed its check. With La, Al and Y, mean shifts from the blank were 0.37 V off, where predicting no shift gives 0.29, though the three came out in the measured order. From the stack with no layer, which wasn't the check's zero, they were 0.20 V off. The measured values were interpolated or scaled from other doses, and the other elements and quantities are unchecked at this one. No measured shift was compared for W. No measured shift was compared for Yb.", "limits": "There is no silicon channel, gate metal or fixed charge, and the layer was put at the interface by hand. The potentials have no explicit long-range electrostatics. PET-MAD's energies favour large dipoles more than r²SCAN's do, so it probably exaggerates differences between layers. The slab's free faces can set its gap. The melt's height is fixed by an assumed volume for each oxide, which the added thickness mostly repeats.", "note": "This is one small glass. Its step scatters from glass to glass by 0.6 to 1.2 V, depending on the layer, so only the mean of many is a prediction. A state's shares are of its weight inside VASP's PAW spheres, and another division would give other shares.", "zero_of_the_shifts": "The blank only adds HfO₂ to HfO₂, which should shift nothing, yet its vacuum step lies 0.41 ± 0.05 V from that of the stack with no layer, for an unknown cause. So the zero of these shifts is unsure by about that much, and those from the blank were mostly more negative than the measured ones. This layer's mean shift is negative from the blank and positive from the stack with no layer, so the calculation doesn't show which way it moves a threshold.", "threshold_shift_of_all_cells_V": {"mean": -0.281, "standard_error": 0.092, "cells": 128, "mean_from_the_stack_with_no_layer": 0.129}, "r2SCAN": {"vacuum_step_hafnia_less_silica_eV": -2.255, "slab_gap_eV": 2.779, "highest_filled_state_shares": {"O": 0.95, "Si": 0.0, "Hf": 0.0, "W": 0.0, "Yb": 0.05}, "lowest_empty_state_shares": {"O": 0.24, "Si": 0.0, "Hf": 0.0, "W": 0.72, "Yb": 0.04}, "threshold_shift_V": 0.309, "largest_force_left_eV_per_angstrom": 0.337, "dopants": {"W": {"effective_coordination_number": 4.42, "oxygen_bond_angstrom": 1.843, "share_of_its_oxygens_on_Si": 0.12, "share_of_its_oxygens_on_Hf": 0.19}, "Yb": {"effective_coordination_number": 5.26, "oxygen_bond_angstrom": 2.216, "share_of_its_oxygens_on_Si": 0.23, "share_of_its_oxygens_on_Hf": 0.32}}, "Si_O_Si_bridges": 44, "oxygens_on_one_Si": 8, "O_O_bonds": 0}, "structure_from_the_learned_potentials": {"cell_angstrom": [10.5, 10.5, 32.0], "elements": "O O O O O Si O Si O O O O Si O Si O Si O Si O O O O Si O Si Si Si O Si O O O Si O Si Si O Si Si O O Si O O Si O Si O O O O O O O Si Si O O O O Si O O O O O O Si O O Si O O O O Hf O Hf Hf Hf Hf O O O O O O O Hf O O O O O O Hf O Hf Hf O O O O O O Hf O O O O Hf O Hf O O O Hf O Hf O O O O Hf O O O O O Hf Hf Hf O O Hf Hf O O Hf O Hf Hf Hf O O W O O O Yb O O W W O O O O W Yb O O W O O W O O O O O O O Yb O Yb O Yb O Yb O O", "tags": "111010001010100110011111111010010001111111010010001100111010000001000010112111222221212221211121221211112122112121212222221122122212111112112112111111111111111111111111111111111111111", "positions_angstrom": [[4.61, 1.21, 10.694], [2.688, 7.634, 10.098], [7.03, 1.156, 11.182], [7.817, 4.798, 8.204], [0.216, 4.018, 12.264], [1.522, 1.25, 6.453], [5.402, 3.393, 7.947], [4.64, 0.647, 6.584], [0.658, 9.922, 13.853], [2.52, 8.545, 5.633], [4.14, 4.585, 9.96], [1.077, 5.396, 6.933], [4.704, 0.032, 9.585], [9.558, 6.74, 8.165], [8.636, 4.002, 7.047], [9.381, 1.065, 9.581], [3.649, 7.308, 11.428], [3.071, 0.876, 6.339], [10.462, 2.067, 8.806], [5.199, 7.217, 10.955], [3.525, 5.772, 12.085], [7.433, 6.966, 9.558], [2.224, 8.283, 22.743], [7.624, 4.037, 14.508], [8.672, 3.014, 11.023], [10.361, 3.12, 15.484], [6.522, 8.006, 10.444], [1.106, 8.886, 6.35], [8.191, 4.49, 13.032], [4.436, 5.568, 5.952], [0.708, 10.421, 5.89], [0.763, 2.872, 9.977], [4.964, 9.688, 5.95], [10.241, 6.297, 6.745], [1.336, 2.779, 5.847], [5.601, 1.82, 11.797], [3.955, 4.318, 11.523], [5.582, 1.086, 13.219], [0.067, 0.806, 13.272], [8.613, 1.432, 10.973], [0.997, 4.242, 15.248], [9.251, 5.39, 10.552], [2.011, 4.146, 6.48], [9.171, 0.636, 12.331], [1.316, 8.785, 7.977], [4.153, 4.334, 8.431], [1.067, 1.459, 12.186], [5.995, 3.208, 6.422], [0.04, 7.7, 5.967], [4.352, 5.691, 7.572], [6.679, 2.749, 14.753], [7.373, 8.607, 11.653], [7.597, 3.036, 6.316], [9.241, 5.176, 6.078], [3.116, 10.14, 9.573], [1.202, 2.937, 11.536], [9.201, 4.331, 11.781], [9.753, 3.099, 7.788], [4.026, 5.273, 17.032], [5.626, 4.54, 5.557], [3.855, 8.33, 7.872], [4.02, 8.399, 6.242], [4.667, 7.1, 5.506], [5.421, 1.825, 5.818], [1.115, 1.322, 7.998], [5.803, 9.359, 9.758], [2.792, 3.655, 7.833], [5.012, 0.698, 8.168], [2.661, 8.774, 8.894], [3.067, 4.83, 5.438], [10.267, 1.892, 14.418], [8.626, 5.834, 9.133], [0.663, 0.606, 21.142], [9.556, 9.061, 17.092], [2.271, 2.043, 26.561], [0.552, 8.258, 20.782], [4.006, 9.414, 22.44], [9.27, 0.32, 22.846], [7.521, 8.441, 26.134], [2.27, 5.855, 25.039], [0.521, 8.442, 26.137], [0.521, 3.191, 26.136], [7.521, 6.968, 24.746], [5.742, 8.35, 22.661], [0.52, 9.693, 24.552], [3.886, 8.052, 20.85], [0.522, 1.72, 24.746], [5.772, 7.296, 26.56], [0.521, 4.442, 24.554], [2.255, 6.894, 21.271], [9.269, 9.735, 26.507], [5.733, 5.546, 22.767], [4.11, 0.356, 20.923], [4.45, 3.977, 14.739], [9.27, 2.043, 26.56], [10.408, 3.076, 20.523], [4.021, 8.441, 26.137], [7.52, 1.718, 24.746], [5.772, 1.565, 21.332], [5.77, 5.854, 25.038], [2.179, 3.11, 22.295], [2.331, 5.59, 22.868], [8.894, 4.156, 18.409], [7.567, 8.019, 20.92], [2.27, 7.294, 26.562], [5.729, 0.34, 22.932], [5.77, 0.605, 25.036], [9.271, 7.294, 26.562], [2.38, 0.329, 22.893], [4.243, 2.881, 20.712], [4.019, 4.441, 24.555], [0.583, 9.549, 22.474], [7.52, 9.692, 24.55], [0.5, 3.423, 18.595], [4.019, 9.691, 24.553], [7.44, 2.923, 20.651], [2.268, 9.736, 26.51], [2.27, 0.606, 25.037], [0.521, 6.969, 24.747], [9.271, 0.606, 25.035], [5.77, 2.045, 26.561], [5.77, 4.486, 26.512], [5.799, 3.029, 22.711], [4.24, 2.526, 16.83], [7.52, 3.19, 26.137], [4.021, 1.719, 24.747], [0.529, 5.667, 20.947], [4.02, 6.967, 24.75], [7.518, 4.442, 24.553], [2.268, 4.486, 26.513], [7.536, 4.153, 22.522], [9.271, 5.855, 25.037], [7.503, 9.392, 22.44], [3.434, 1.137, 14.636], [6.759, 6.018, 18.695], [2.451, 1.562, 21.035], [4.025, 4.261, 22.349], [9.27, 4.484, 26.51], [3.817, 5.46, 20.689], [9.331, 6.988, 21.179], [5.771, 9.736, 26.51], [0.391, 4.203, 22.351], [9.25, 1.441, 21.119], [4.021, 3.19, 26.138], [9.199, 2.983, 22.655], [3.619, 6.587, 14.764], [10.255, 9.113, 18.718], [5.291, 3.428, 11.942], [5.811, 7.162, 16.285], [3.784, 9.146, 16.286], [3.745, 3.765, 18.642], [5.762, 0.616, 15.979], [7.709, 5.387, 20.872], [4.797, 2.131, 15.183], [5.539, 9.31, 16.122], [5.83, 8.959, 14.397], [6.702, 5.302, 14.96], [1.444, 9.231, 18.418], [9.173, 6.852, 15.715], [4.932, 5.705, 15.53], [1.875, 5.848, 16.113], [9.981, 7.301, 13.145], [0.074, 2.469, 16.962], [9.952, 8.096, 14.645], [9.345, 8.336, 22.678], [3.306, 8.384, 12.567], [7.354, 4.384, 19.223], [9.508, 0.118, 19.407], [9.244, 5.579, 22.864], [5.985, 3.484, 18.555], [8.907, 3.858, 15.465], [2.72, 3.333, 11.786], [8.64, 9.354, 14.512], [1.248, 7.818, 15.318], [2.676, 9.229, 14.309], [9.38, 7.408, 19.06], [7.916, 7.4, 17.351], [1.694, 4.879, 18.1], [5.719, 6.927, 21.056], [7.422, 0.395, 21.024], [7.206, 10.004, 13.084], [2.142, 2.371, 19.174], [6.692, 9.111, 17.518]]}, "structure_after_r2SCAN": {"cell_angstrom": [10.5, 10.5, 32.0], "elements": "O O O O O Si O Si O O O O Si O Si O Si O Si O O O O Si O Si Si Si O Si O O O Si O Si Si O Si Si O O Si O O Si O Si O O O O O O O Si Si O O O O Si O O O O O O Si O O Si O O O O Hf O Hf Hf Hf Hf O O O O O O O Hf O O O O O O Hf O Hf Hf O O O O O O Hf O O O O Hf O Hf O O O Hf O Hf O O O O Hf O O O O O Hf Hf Hf O O Hf Hf O O Hf O Hf Hf Hf O O W O O O Yb O O W W O O O O W Yb O O W O O W O O O O O O O Yb O Yb O Yb O Yb O O", "tags": "111010001010100110011111111010010001111111010010001100111010000001000010112111222221212221211121221211112122112121212222221122122212111112112112111111111111111111111111111111111111111", "positions_angstrom": [[4.692, 1.177, 10.731], [2.684, 7.611, 10.076], [7.112, 1.134, 11.191], [7.817, 4.798, 8.204], [0.346, 4.044, 12.237], [1.522, 1.25, 6.453], [5.402, 3.393, 7.947], [4.64, 0.647, 6.584], [0.846, 9.923, 13.788], [2.52, 8.545, 5.633], [4.144, 4.62, 9.951], [1.077, 5.396, 6.933], [4.727, 0.024, 9.588], [9.558, 6.74, 8.165], [8.636, 4.002, 7.047], [9.418, 1.079, 9.621], [3.656, 7.298, 11.388], [3.071, 0.876, 6.339], [10.462, 2.067, 8.806], [5.209, 7.184, 10.926], [3.537, 5.779, 12.089], [7.457, 6.964, 9.59], [2.582, 8.438, 22.512], [7.934, 4.114, 14.556], [8.738, 3.001, 11.194], [10.732, 3.146, 15.374], [6.527, 7.997, 10.45], [1.106, 8.886, 6.35], [8.366, 4.67, 13.073], [4.436, 5.568, 5.952], [0.708, 10.421, 5.89], [0.779, 2.931, 9.928], [4.964, 9.688, 5.95], [10.241, 6.297, 6.745], [1.336, 2.779, 5.847], [5.697, 1.861, 11.774], [4.012, 4.34, 11.511], [5.744, 1.233, 13.246], [0.242, 0.801, 13.192], [8.69, 1.431, 11.03], [1.346, 4.28, 15.102], [9.301, 5.359, 10.517], [2.011, 4.146, 6.48], [9.269, 0.615, 12.378], [1.316, 8.785, 7.977], [4.153, 4.334, 8.431], [1.147, 1.434, 12.022], [5.995, 3.208, 6.422], [0.04, 7.7, 5.967], [4.352, 5.691, 7.572], [6.955, 2.841, 14.7], [7.344, 8.594, 11.695], [7.597, 3.036, 6.316], [9.241, 5.176, 6.078], [3.139, 10.127, 9.595], [1.29, 2.956, 11.462], [9.318, 4.378, 11.799], [9.753, 3.099, 7.788], [4.439, 5.529, 17.009], [5.626, 4.54, 5.557], [3.855, 8.33, 7.872], [4.02, 8.399, 6.242], [4.667, 7.1, 5.506], [5.421, 1.825, 5.818], [1.115, 1.322, 7.998], [5.826, 9.348, 9.757], [2.792, 3.655, 7.833], [5.012, 0.698, 8.168], [2.661, 8.774, 8.894], [3.067, 4.83, 5.438], [10.588, 1.898, 14.346], [8.626, 5.834, 9.133], [1.032, 0.78, 20.971], [9.835, 9.214, 16.892], [2.643, 2.17, 26.324], [0.898, 8.396, 20.579], [4.371, 9.554, 22.206], [9.636, 0.45, 22.632], [7.893, 8.568, 25.897], [2.641, 5.981, 24.802], [0.892, 8.569, 25.9], [0.893, 3.317, 25.899], [7.893, 7.095, 24.509], [6.102, 8.5, 22.412], [0.892, 9.819, 24.315], [4.242, 8.187, 20.64], [0.893, 1.846, 24.51], [6.144, 7.423, 26.323], [0.893, 4.569, 24.317], [2.618, 7.036, 21.063], [9.64, 9.862, 26.271], [6.092, 5.682, 22.533], [4.477, 0.5, 20.716], [4.788, 4.182, 14.671], [9.642, 2.17, 26.323], [10.734, 3.235, 20.344], [4.393, 8.568, 25.9], [7.892, 1.845, 24.509], [6.138, 1.709, 21.128], [6.142, 5.981, 24.801], [2.526, 3.276, 22.101], [2.747, 5.758, 22.653], [9.286, 4.288, 18.201], [7.94, 8.155, 20.731], [2.642, 7.421, 26.326], [6.09, 0.478, 22.712], [6.141, 0.732, 24.799], [9.642, 7.421, 26.325], [2.757, 0.467, 22.677], [4.595, 3.017, 20.572], [4.39, 4.567, 24.318], [0.942, 9.689, 22.246], [7.892, 9.818, 24.314], [0.858, 3.58, 18.426], [4.39, 9.818, 24.316], [7.82, 3.068, 20.458], [2.64, 9.863, 26.274], [2.642, 0.732, 24.8], [0.893, 7.096, 24.51], [9.642, 0.733, 24.798], [6.142, 2.172, 26.324], [6.142, 4.613, 26.276], [6.18, 3.159, 22.511], [4.48, 2.761, 16.752], [7.892, 3.317, 25.9], [4.392, 1.845, 24.51], [0.9, 5.809, 20.765], [4.392, 7.094, 24.513], [7.89, 4.568, 24.316], [2.639, 4.612, 26.276], [7.902, 4.279, 22.302], [9.643, 5.982, 24.801], [7.868, 9.532, 22.22], [3.655, 1.267, 14.643], [7.132, 6.171, 18.474], [2.825, 1.717, 20.861], [4.393, 4.41, 22.142], [9.642, 4.611, 26.273], [4.167, 5.58, 20.456], [9.695, 7.133, 20.969], [6.143, 9.863, 26.273], [0.728, 4.325, 22.133], [9.615, 1.579, 20.921], [4.392, 3.317, 25.901], [9.558, 3.117, 22.476], [3.958, 6.772, 14.694], [10.568, 9.24, 18.519], [5.381, 3.471, 11.873], [6.215, 7.442, 15.986], [3.975, 9.247, 16.471], [4.077, 3.987, 18.555], [5.998, 0.759, 15.995], [8.061, 5.529, 20.664], [5.078, 2.216, 15.15], [5.699, 9.4, 16.14], [5.6, 9.261, 14.3], [7.126, 5.347, 15.261], [1.764, 9.351, 18.22], [9.678, 6.858, 15.663], [5.274, 5.824, 15.448], [2.177, 5.96, 15.895], [10.28, 7.319, 13.012], [0.49, 2.524, 16.862], [10.251, 8.158, 14.502], [9.718, 8.478, 22.464], [3.356, 8.432, 12.482], [7.73, 4.527, 19.017], [9.845, 0.245, 19.265], [9.601, 5.712, 22.638], [6.315, 3.624, 18.427], [9.27, 3.846, 15.394], [2.813, 3.306, 11.757], [8.716, 9.204, 14.449], [1.575, 7.926, 15.187], [3.029, 9.29, 14.276], [9.707, 7.53, 18.86], [8.223, 7.548, 17.094], [2.042, 5.027, 17.898], [6.084, 7.074, 20.817], [7.784, 0.55, 20.842], [7.27, 10.015, 13.093], [2.492, 2.577, 19.061], [6.908, 9.223, 17.516]]}, "run_times": ["melt and quench of 2 cells with the learned potential PET-MAD, 64 runs (183 atoms): 2,363 to 5,221 s each on 4 vCPUs (AMD EPYC, Intel Xeon).", "r²SCAN relaxation in VASP, 128 runs (183 atoms): 1,918 to 6,652 s each on 16 vCPUs (AMD EPYC, Intel Xeon).", "HSE06 single point in VASP, 4 runs (183 atoms): 1,917 to 3,871 s each on 16 vCPUs (AMD EPYC)."]}